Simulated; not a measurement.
{"formula": "La2GeB2O8", "space_group": "Pbcn", "property": "band gap under pressure", "method": {"name": "r²SCAN, from cells of slightly less and more volume with the shape and atoms relaxed, at 0 K", "program": "dft", "known_error": "In our tests of r²SCAN on nine mostly stiff crystals without moments, the gap's dE/d ln V was on average 1.0 eV from the measured one and its dE/dP 7 meV per GPa, though a soft crystal's error per GPa can be many times that."}, "notes": ["The remaining notes are on the crystal's structure and ground state.", "The gap in r²SCAN is typically 20 to 30% too narrow, by our tests."], "structure": {"cell": {"a": 13.911, "b": 4.55, "c": 9.665}, "sites": [["La", "8d", 0.1404, 0.041, 0.0263], ["Ge", "4c", 0, 0.5783, 0.25], ["B", "8d", 0.2005, 0.4653, 0.2947], ["O", "8d", 0.0051, 0.2057, 0.8971], ["O", "8d", 0.1056, 0.3588, 0.2338], ["O", "8d", 0.193, 0.4614, 0.4425], ["O", "8d", 0.2226, 0.235, 0.7387]], "relaxed_in": "r²SCAN", "starting_structure": "a guess, made by putting other elements into another crystal's structure, and relaxing or resizing it with learned potentials"}, "values": {"gap_slope_with_pressure_meV_per_GPa": 22.1, "gap_slope_with_log_volume_eV": -2.87, "least_direct_gap_slope_with_log_volume_eV": -2.98, "hydrostatic_bulk_modulus_GPa": 130}, "ground_state": {"method": "r²SCAN", "program": "dft", "energy_above_hull_meV_per_atom": 2, "band_gap_eV": 5.3, "magnetic_order": "none"}, "notes_on_the_results": {"notes": ["With 2% less and more volume (steps of 0.02 in ln V), and the shape and atoms relaxed, the pressure changes by +2.70 and −2.50 GPa, which is a bulk modulus of 130 GPa. Each 1% of volume changes a by 0.18%, b by 0.34% and c by 0.49%.", "The r²SCAN gap changes by +54 meV when squeezed and by −61 meV when stretched, so dE/d ln V is −2.87 eV and dE/dP is 22.1 meV per GPa.", "The least direct gap changes by +57 meV when squeezed and by −63 meV when stretched, so its dE/d ln V is −2.98 eV and its dE/dP is 23.0 meV per GPa."]}, "run_times": {"this_property": ["r²SCAN relaxation in a fixed cell, 6 runs (52 atoms, 72 k-points): from 19 s (3 steps) to 77 s (6 steps) on 16 vCPUs, summing to 4.5 min.", "r²SCAN single point with band energies, 3 runs (52 atoms, 16 k-points, bands at 26 k-points): 11 to 25 s each on 16 vCPUs, summing to 47 s.", "Together these used 84 vCPU-minutes."]}}